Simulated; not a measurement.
{"formula": "Bi2S6O21", "space_group": "P-1", "property": "point defect", "of": {"defect": "Mg on Bi's site", "site": ["Bi", "2i", 0.3416, 0.4136, 0.7239]}, "method": {"name": "r²SCAN+rVV10 supercell at one k-point, searched from several starting structures in PBEsol, corrected for its size, and set against HSE06's band edges", "program": "VASP 6.6.1, with our DFT code for the band edges and the permittivity, and pydefect 0.10.1 for the correction", "known_error": "Twenty-four acceptors' levels were 0.26 eV from measured ones on average, and mostly too deep, and localised holes were up to 0.8 eV too deep; formation energies were 0.5 eV off for Schottky and Frenkel pairs, nearly all in halides, and a like calculation of neutral oxygen vacancies was 0.8 eV off."}, "notes": ["Charges from +1 to −1 were calculated, in a supercell of 116 atoms whose images lie 11.7 Å apart. There, at one mean-value k-point, away from Γ, VASP relaxed eleven defect structures with PBEsol, and then, with r²SCAN+rVV10, the best at each charge that the defect held. A relaxation stops, often at its first step in the second functional, once it is predicted to gain under 4 meV more in the first or 8 meV in the second, and that gain is counted. One that runs out of steps may have up to 50 meV left. The size correction (after Kumagai and Oba) uses a static permittivity of 10.0 to 16.1 by axis. Of two sites it is on the one that is lowest at a charge of −1, by 0.09 eV in PBEsol. Its other charges were started only there, and on another site its levels may differ.", "Only the nearest neighbours are listed, so longer bonds may be left out. In such a compound of Bi, HSE06's gap may be too wide as well as too narrow, and the levels' depths err with it. The edges' error also passes into the formation energies of charged states, and of those with a shallow or localised carrier.", "The remaining notes are on the crystal's structure and ground state.", "A crystal with this formula and space group has been made, but this one began from another, predicted structure, and needn't have the same arrangement of atoms.", "Without spin–orbit coupling, a wide gap in r²SCAN+rVV10 of an oxide of Bi is typically within about 10% of the measured edge of absorption.", "With spin–orbit coupling a gap in r²SCAN+rVV10 is usually too narrow, so it needn't be nearer the real one than the gap without."], "caution": "Some of these results are doubtful; see the notes after them.", "structure": {"cell": {"a": 6.54, "b": 10.185, "c": 11.474, "alpha": 91.13, "beta": 97.35, "gamma": 94.39}, "sites": [["Bi", "2i", 0.0906, 0.0944, 0.2668], ["Bi", "2i", 0.3416, 0.4136, 0.7239], ["S", "2i", 0.0838, 0.8098, 0.4493], ["S", "2i", 0.1296, 0.446, 0.2349], ["S", "2i", 0.1658, 0.1698, 0.9296], ["S", "2i", 0.2218, 0.6736, 0.9089], ["S", "2i", 0.4247, 0.0672, 0.7746], ["S", "2i", 0.4673, 0.702, 0.5419], ["O", "2i", 0.0169, 0.5118, 0.6894], ["O", "2i", -0.0118, 0.0975, 0.8615], ["O", "2i", 0.0052, 0.4216, 0.1068], ["O", "2i", 0.029, 0.7978, 0.5672], ["O", "2i", 0.0706, 0.2474, 0.6423], ["O", "2i", 0.166, 0.9414, 0.4234], ["O", "2i", 0.1878, 0.7776, 0.8245], ["O", "2i", 0.1698, 0.165, 0.0545], ["O", "2i", 0.2127, 0.3225, 0.2698], ["O", "2i", 0.2107, 0.302, 0.8885], ["O", "2i", 0.2477, 0.7121, 0.0296], ["O", "2i", 0.2681, 0.7153, 0.4406], ["O", "2i", 0.2396, 0.0076, 0.7032], ["O", "2i", 0.2905, 0.5474, 0.2191], ["O", "2i", 0.3686, 0.5831, 0.8756], ["O", "2i", 0.381, 0.6272, 0.6325], ["O", "2i", 0.4115, 0.0191, 0.2044], ["O", "2i", 0.364, 0.0869, 0.9072], ["O", "2i", 0.4058, 0.3741, 0.5253], ["O", "2i", 0.4472, 0.1668, 0.4233], ["O", "2i", 0.5107, 0.803, 0.2637]], "relaxed_in": "r²SCAN+rVV10", "starting_structure": "a calculated one from the Alexandria database"}, "values": {"host_band_gap_eV": 6.02, "stable_charges": [0, -1], "further_charges_may_be_stable": true, "transition_levels": [{"charges": "0/-1", "above_valence_band_eV": 1.99, "below_conduction_band_eV": 4.03, "kind": "hole localised at the defect"}], "formation_energy_with_fermi_level_at_valence_band_top_eV": {"+1": 2.28, "0": 1.37, "-1": 3.35}, "formation_energy_with_fermi_level_in_mid_gap_eV": 0.34, "growth_for_these_energies": {"favours_the_defect": "most", "chemical_potentials_from_elements_at_0_K_eV": {"Mg": -7.91, "Bi": -4.83}, "in_equilibrium_with": ["O₂ gas at 1000 K and 1 bar", "solid SO₃ from the Materials Project", "solid MgS₂O₇ from the Materials Project"]}, "unpaired_electrons": {"0": 1, "-1": 0}, "capture_of_a_carrier": {"charge_before": 0, "captures": "electron", "zero_phonon_line_eV": 4.03, "relaxation_energy_eV": 1.54, "mean_phonon_energy_meV": 78, "huang_rhys_factor": null, "classical_barrier_to_nonradiative_capture_eV": 1.01, "emission_peak_if_radiative_eV": 2.49, "emission_width_at_300_K_eV": 0.86}}, "ground_state": {"method": "r²SCAN+rVV10", "program": "our DFT code", "energy_above_hull_meV_per_atom": 0, "magnetic_order": "none"}, "notes_on_the_results": {"notes": ["Aligned by the mean electrostatic potential, HSE06's valence-band top lies 0.75 eV below r²SCAN+rVV10's, and its conduction-band bottom 0.34 eV above r²SCAN+rVV10's, whose gap is 4.92 eV with the supercell's settings. These values leave out spin–orbit coupling, which narrows the ground state's gap by 1.12 eV. Unless it is said below, a deep level stays put while those edges move, so its depth changes by that edge's shift.", "At the level (0/−1) the hole is localised on a pair of O that were 2.43 Å apart. Its energy is taken from the orbital that it empties, in the distorted cell with that orbital filled, since r²SCAN would spread it out, and moves with the valence-band top from r²SCAN to HSE06. It isn't known whether the defect can turn positive, since no starting structure put a second hole into the first one's distortion.", "At a charge of −1, it has 8 O at 2.18 to 2.52 Å, where Bi had 8 O at 2.40 to 2.47 Å. At a charge of 0 the defect has the localised hole. It is shared by two O, which close from 2.43 to 2.28 Å and hold 54% and 34% of its orbital.", "At a charge of 0 the defect can capture an electron from the conduction-band bottom, which frees 4.03 eV. The atoms then move, by 5.9 amu^½ Å in mass-weighted distance, and give 1.54 eV to phonons, so the emission peaks at 2.49 eV. Of that relaxation, 0.39 eV is the correction for the cell's size, mostly for the ions' polarisation beyond it. The motion and its forces are only those within the cell. By the forces that set off that motion, the phonons' mean energy is 78 meV, and so the Huang–Rhys factor is 20. That makes the band 0.81 eV wide at half its height in the cold, and 0.86 eV at 300 K. The two states' parabolas cross 1.0 eV up, which is the classical barrier to capture without light. Any error in HSE06's gap passes into these energies. Stiff modes rule the phonons' mean energy, and far softer ones the atoms' motion, so that Huang–Rhys factor can't be trusted. The electron is taken from its band's edge, though by this method it first traps itself in this crystal, by 2.37 eV, which would lower the zero-phonon line by as much. In our tests in GaN, this method's emission peaks were 0.15 to 0.9 eV too low.", "By this method a hole also traps itself in the perfect crystal, by 1.32 eV, so no more than the rest of its depth binds it to the defect.", "O₂ is taken as no richer than at 1000 K and 1 bar, and all else is at 0 K. With the Fermi level less than 2.67 eV below the conduction-band bottom its energy is below zero, so it would form until it had pushed the Fermi level back.", "The remaining notes are on the crystal's structure and ground state.", "The crystal's relaxation moved far from the starting structure.", "The crystal's strongest bonds, judged by their lengths, formed layers before its relaxation, and now form a three-dimensional network.", "The ground state's band edges weren't searched for again with spin–orbit coupling, so its gap with that may be too wide."]}, "run_times": {"this_property": ["Our DFT code, r²SCAN single point, 2 runs (58 atoms): 14 s (16 k-points) and 39 s (60 k-points) on 16 vCPUs (AMD EPYC).", "Our DFT code, r²SCAN single point with band energies, 2 runs (58 atoms, 16 k-points): 20 s (bands at 14 k-points) and 51 s (bands at 63 k-points) on 16 vCPUs (AMD EPYC).", "Our DFT code, HSE06 single point with band energies (58 atoms, 8 k-points, bands at 1 k-point): 5.6 min on 32 vCPUs (AMD EPYC).", "Our DFT code, r²SCAN single point with band energies (58 atoms, 32 k-points, bands at 4 k-points): 27 s on 16 vCPUs (AMD EPYC).", "Our DFT code, r²SCAN DFPT Γ-point phonons, permittivity and Born charges with their ground state (58 atoms, 16 k-points, further k-points of its own for the field's response): 5.2 min on 16 vCPUs (AMD EPYC).", "pydefect, finite-size charge corrections, 17 runs: 3 to 8 s each on 4 vCPUs (AMD EPYC), summing to 86 s.", "Its runs, timed or not, include those on the perfect crystal, and any on an element, but not those behind its hull of competing phases."]}}